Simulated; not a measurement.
{"what": "The passage of one Ti atom through monolayer 1H-MoSe₂ with a vacancy of one Mo and three of its Se neighbours (cut from the upper face).", "series": ["Metals through monolayer 1H-MoSe₂ with a vacancy of one Mo and three of its Se neighbours (cut from the upper face) (the metal changes)", "Ti through openings in monolayer 1H-MoSe₂ (the opening changes)"], "method": "Plane-wave PAW DFT in our DFT code, with a smooth cutoff about 450 eV, Gaussian smearing of 0.01 eV, a dipole correction and a search for lower electronic states at each minimum and top. Structures, and every value that names no other method, are from r²SCAN+rVV10 on Γ alone, at its own lattice constant. The values of HSE06+rVV10, rev-vdW-DF2, RPBE are single points at those structures, and not their own minima or saddles. HSE06's rVV10 has our DFT code's own fitted damping. RPBE has no dispersion. Each value under energies includes the change that r²SCAN+rVV10 gave on a Γ-centred 3×3 k-mesh. The periodic cell is neutral, with one guest, and the sheet free-standing, with no substrate, metal film or field. Energies are static, with no zero-point or thermal terms, and with collinear spin and no spin–orbit coupling.", "search": "The learned potential PET-MAD-S 1.6 proposed the structures: it dropped the atom on up to ten spots of each face (or of one, where they're alike) and put it at 16 random places in the sheet, all within 2.5 Å of the defect's middle, and relaxed 15 ways through, of which 2 had their minima relaxed in DFT. The minima and tops given here were then relaxed in r²SCAN+rVV10, with every atom free and the cell fixed, the tops by a climbing elastic band. The atom was also dropped into the widest channel in r²SCAN+rVV10 itself. The path is the lowest over all those hops, which may be joined through copies by symmetry. Hops that looked far lower than the highest weren't climbed. No path was tried on which the atom stays behind in place of one of the sheet's, so a lower route may exist. Bands were split at their relaxed dips, which then count as stops.", "lab_check": "The barriers are unchecked, as we found no measured one for a metal's passage through a known opening. Against related measurements, mostly on supported sheets or bulk crystals, r²SCAN+rVV10 missed two of our marks. Taking a top under the free atom's energy plus 0.3 eV as passable, it gave 4 of 5 reported outcomes (3 of them inferred with DFT's help), but not the only one that was blocked, Au at bilayer silica. For K on graphene it gave a binding 46% (0.46 eV) stronger, and a height just over 7% lower, than those on graphite, against marks of 25% and 7%. It met our marks on 6 bond lengths in graphene's holes (1.2% off on average; 4 are EXAFS fits of N-doped carbon powders) and on adatoms' sites and magnetism (5 of 6 right, but not Co's site).", "known_errors": "The search can miss a lower path or minimum. A second one, with other random starts and twice the effort, moved 5 of 58 random cases' barriers by over 0.1 eV: one down by 0.4 eV (53%), and four up by 8 to 14%. Another learned potential led DFT to a barrier over 0.1 eV lower in 2 of 27 (by 4 to 5%), and to such a deeper minimum in 1 of 28 (by 7% of its binding). Cells about twice as large moved 10 barriers by 0.05 eV on average (1.5% of their mean, but 45% of the smallest), and their binding energies by up to 7%, though the cases that depend most on the k-mesh weren't among them. In 4 cases VASP, on the same structures, differed by up to 0.02 eV in the barrier (at most 8%) and up to 0.13 eV in the binding energy (29% of that one).", "definitions": "A minimum counts if the guest has pulled none of the sheet's atoms from its place and lies within 3.3 Å of the defect's axis, or else only where no other was found. A landing is the lowest such one that an atom dropped from that side relaxed into, which can lie within the sheet, or at which the proposed paths stopped at over 2.2 Å from the middle on that side, if the way from there has the same top. A barrier is the path's top over that landing, so it leaves out the energy to get away again afterwards. The binding energy is the free atom's and the empty sheet's, less that of the deepest minimum that counts, which needn't lie on the path. A height is over the sheet's middle plane, as that lies about the atom. The solid metal is hcp Ti.", "doubts": ["Some of these results are doubtful; see the notes after them."], "empty_sheet": {"cell": "Mo26Se51", "unstrained_lattice_constant_A": 3.304, "faces_are_alike": false, "widest_straight_channel_radius_to_the_nuclei_A": 1.8, "cell_moment_muB": {"r²SCAN+rVV10": 0.0, "HSE06+rVV10": 0.0, "rev-vdW-DF2": 0.0, "RPBE": 0.0}, "highest_filled_and_lowest_empty_level_from_the_upper_vacuum_eV": {"r²SCAN+rVV10": [-5.38, -4.5], "HSE06+rVV10": [-5.7, -4.41]}, "about": "This is the lowest form that was found from starts near the plain cut. One whose atoms have hopped to other sites could be lower.", "largest_move_as_the_opening_relaxed_A": 2.61, "rebuilt": "Its lowest form that was found, which is used here, has moved one Se from a height of -1.7 to 0.9 Å."}, "free_atom_moment_muB": {"r²SCAN+rVV10": 4.0, "HSE06+rVV10": 2.0, "rev-vdW-DF2": 3.47, "RPBE": 3.67}, "outcome": "The lowest drop from below turned the rebuilt opening over, by moving one of its atoms across the sheet. The guest can pass without that, so the lower landing is taken instead as another drop's minimum, which is 0.03 eV higher in r²SCAN+rVV10 on the coarser k-mesh. In r²SCAN+rVV10 the opening holds the atom 4.6 eV more tightly than the perfect sheet does, so getting away costs more than passing.", "energies": {"barrier_from_above_eV": {"r²SCAN+rVV10": 0.1, "HSE06+rVV10": 0.07, "rev-vdW-DF2": 0.15, "RPBE": 0.1}, "barrier_from_below_eV": {"r²SCAN+rVV10": 0.08, "HSE06+rVV10": 0.08, "rev-vdW-DF2": 0.02, "RPBE": 0.06}, "binding_energy_eV": {"r²SCAN+rVV10": 6.61, "HSE06+rVV10": 6.33, "rev-vdW-DF2": 7.01, "RPBE": 6.37}, "top_over_the_free_atom_eV": {"r²SCAN+rVV10": -6.51, "HSE06+rVV10": -6.25, "rev-vdW-DF2": -6.86, "RPBE": -6.28}, "deepest_minimum_over_the_solid_metal_eV": {"r²SCAN+rVV10": -1.73}, "top_over_the_solid_metal_eV": {"r²SCAN+rVV10": -1.64}, "deepest_minimum_over_an_adatom_on_the_perfect_sheet_eV": {"r²SCAN+rVV10": -4.63, "HSE06+rVV10": -4.47, "rev-vdW-DF2": -4.84, "RPBE": -4.78}, "top_over_an_adatom_on_the_perfect_sheet_eV": {"r²SCAN+rVV10": -4.53, "HSE06+rVV10": -4.4, "rev-vdW-DF2": -4.69, "RPBE": -4.68}}, "agreement": {"barrier_from_above": "The 4 functionals span 0.08 eV (80% of r²SCAN+rVV10's value), and agree on the sign.", "binding_energy": "The 4 functionals span 0.68 eV (10% of r²SCAN+rVV10's value), and agree on the sign.", "top_over_the_free_atom": "The 4 functionals span 0.61 eV (9% of r²SCAN+rVV10's value), and agree on the sign."}, "landing_from_above": {"height_A": 0.14, "nearest_neighbours_A": {"Se": [2.47, 2.47, 2.48], "Mo": [2.77, 2.77, 3.32, 3.32]}, "guest_hirshfeld_moment_muB": 0.0, "guest_bader_charge_e": 1.38, "largest_move_of_a_sheet_atom_A": 0.49, "cell_moment_muB": {"r²SCAN+rVV10": 0.0, "HSE06+rVV10": 0.0, "rev-vdW-DF2": 0.0, "RPBE": 0.0}, "highest_filled_and_lowest_empty_level_from_the_upper_vacuum_eV": {"r²SCAN+rVV10": [-5.44, -4.84], "HSE06+rVV10": [-5.74, -4.72]}}, "landing_from_below": {"height_A": -0.14, "nearest_neighbours_A": {"Se": [2.41, 2.46, 2.48], "Mo": [2.88, 3.0, 3.18, 3.3]}, "guest_hirshfeld_moment_muB": 0.48, "guest_bader_charge_e": 1.4, "largest_move_of_a_sheet_atom_A": 0.7, "cell_moment_muB": {"r²SCAN+rVV10": 2.0, "HSE06+rVV10": 2.0, "rev-vdW-DF2": 2.0, "RPBE": 2.0}, "highest_filled_and_lowest_empty_level_from_the_upper_vacuum_eV": {"r²SCAN+rVV10": [-5.5, -5.03], "HSE06+rVV10": [-5.77, -4.87]}}, "top_of_the_path": {"height_A": 0.0, "nearest_neighbours_A": {"Se": [2.42, 2.49, 2.49], "Mo": [2.78, 3.01, 3.04]}, "guest_hirshfeld_moment_muB": 0.31, "guest_bader_charge_e": 1.39, "largest_move_of_a_sheet_atom_A": 0.64, "cell_moment_muB": {"r²SCAN+rVV10": 0.0, "HSE06+rVV10": 2.0, "rev-vdW-DF2": 0.0, "RPBE": 0.0}, "about_the_moments": "On the finer k-mesh r²SCAN+rVV10 gives the cell 2.0 μB, so these moments, and the splitting of any levels, come partly from the coarser one.", "highest_filled_and_lowest_empty_level_from_the_upper_vacuum_eV": {"r²SCAN+rVV10": [-5.42, -5.08], "HSE06+rVV10": [-5.7, -4.96]}, "energy_of_bending_the_sheet_alone_eV": 1.19}, "path": {"about": "From above to below, in r²SCAN+rVV10, without the finer mesh. Energies count from the landing from above, and the images' include the smearing's entropy.", "steps": [{"minimum_eV": 0.0, "height_A": 0.14, "nearest_neighbours_A": {"Se": [2.47, 2.47, 2.48], "Mo": [2.77, 2.77, 3.32, 3.32]}}, {"hop": "climbed", "top_eV": 0.1, "images_height_A": [0.14, 0.12, 0.0, -0.07, -0.14], "images_eV": [0.0, 0.01, 0.1, 0.04, 0.07], "images_cell_moment_muB": [0.0, 0.0, 0.0, 2.0, 0.0]}, {"minimum_eV": 0.02, "height_A": -0.14, "nearest_neighbours_A": {"Se": [2.41, 2.46, 2.48], "Mo": [2.88, 3.0, 3.18, 3.3]}}], "crosses_this_far_from_the_axis_A": 0.5, "higher_paths_tops_eV": [1.07, 1.07]}, "structures": {"about": "Cartesian positions in Å, from r²SCAN+rVV10, of the guest and of 24 of the sheet's atoms about its way.", "cell": [[14.866, 8.583, 0.0], [-14.866, 8.583, 0.0], [0.0, 0.0, 17.0]], "empty": ["Mo 3.38 0.04 -0.09", "Se 4.93 -0.96 1.61", "Se 4.98 -0.91 -1.74", "Se -3.30 1.85 1.64", "Se -3.29 1.95 -1.73", "Se 1.49 -0.78 -1.33", "Mo -1.69 2.83 -0.02", "Se 0.00 1.38 0.90", "Mo 1.69 2.83 -0.02", "Se 3.30 1.85 1.64", "Se 3.29 1.95 -1.73", "Se 1.67 4.68 1.64", "Mo -1.67 -2.89 -0.21", "Se 0.00 -3.60 1.54", "Se 0.00 -3.84 -1.81", "Mo 1.67 -2.88 -0.21", "Se 3.24 -3.75 1.56", "Se 3.32 -3.85 -1.78", "Se -3.24 -3.75 1.56", "Se -3.32 -3.85 -1.78", "Se -4.93 -0.96 1.61", "Se -4.98 -0.91 -1.74", "Mo -3.38 0.04 -0.09", "Se -1.49 -0.77 -1.32"], "landing_from_above": ["Ti 0.00 -0.63 0.07", "Mo 3.26 -0.04 -0.08", "Se 4.87 -0.99 1.59", "Se 4.94 -0.91 -1.73", "Se -3.31 1.80 1.64", "Se -3.26 1.91 -1.67", "Se 1.60 -0.85 -1.80", "Mo -1.68 2.82 0.05", "Se 0.00 1.54 1.28", "Mo 1.68 2.82 0.05", "Se 3.31 1.80 1.64", "Se 3.26 1.91 -1.67", "Se 1.68 4.70 1.70", "Mo -1.68 -2.81 -0.25", "Se 0.00 -3.39 1.52", "Se 0.00 -3.83 -1.85", "Mo 1.68 -2.81 -0.25", "Se 3.22 -3.72 1.53", "Se 3.34 -3.84 -1.82", "Se -3.22 -3.72 1.52", "Se -3.34 -3.84 -1.82", "Se -4.87 -0.99 1.59", "Se -4.94 -0.91 -1.73", "Mo -3.27 -0.04 -0.09", "Se -1.60 -0.85 -1.80"], "landing_from_below": ["Ti 0.27 -0.24 -0.16", "Mo 3.26 -0.07 -0.16", "Se 4.86 -0.97 1.56", "Se 4.97 -0.92 -1.76", "Se -3.31 1.85 1.64", "Se -3.27 1.95 -1.69", "Se 1.71 -0.91 -1.97", "Mo -1.66 2.79 0.03", "Se -0.02 1.57 1.51", "Mo 1.61 2.77 0.02", "Se 3.27 1.78 1.59", "Se 3.25 1.91 -1.70", "Se 1.66 4.66 1.68", "Mo -1.63 -2.80 -0.19", "Se 0.03 -3.53 1.53", "Se 0.01 -3.82 -1.80", "Mo 1.67 -2.75 -0.23", "Se 3.22 -3.70 1.53", "Se 3.31 -3.83 -1.79", "Se -3.21 -3.71 1.56", "Se -3.29 -3.81 -1.76", "Se -4.89 -0.95 1.61", "Se -4.95 -0.90 -1.72", "Mo -3.31 0.02 -0.08", "Se -1.58 -0.80 -1.69"], "top_of_the_path": ["Ti 0.24 -0.43 -0.03", "Mo 3.26 -0.07 -0.13", "Se 4.87 -0.98 1.57", "Se 4.96 -0.92 -1.76", "Se -3.32 1.83 1.63", "Se -3.26 1.95 -1.68", "Se 1.68 -0.91 -1.92", "Mo -1.67 2.84 0.04", "Se -0.05 1.56 1.44", "Mo 1.62 2.78 0.03", "Se 3.27 1.78 1.61", "Se 3.24 1.90 -1.68", "Se 1.66 4.66 1.69", "Mo -1.63 -2.79 -0.21", "Se 0.03 -3.48 1.53", "Se 0.01 -3.82 -1.82", "Mo 1.69 -2.80 -0.24", "Se 3.23 -3.72 1.53", "Se 3.33 -3.85 -1.81", "Se -3.21 -3.70 1.55", "Se -3.30 -3.82 -1.78", "Se -4.88 -0.96 1.60", "Se -4.95 -0.91 -1.73", "Mo -3.29 0.00 -0.10", "Se -1.56 -0.80 -1.72"]}, "notes_on_the_results": {"doubts": ["The top is a crossing of two electronic states, and not a smooth saddle. Other functionals would put that crossing elsewhere, so their single points there are probably too low."]}, "run_times": ["relaxation with r²SCAN+rVV10 in our DFT code (3 atoms): 7 s on 8 vCPUs (AMD EPYC).", "starting structures, relaxed by the learned potential PET-MAD-S 1.6 (77 atoms): 65 s on 4 vCPUs (AMD EPYC).", "r²SCAN+rVV10 relaxations in our DFT code, with searches for lower electronic states, 34 runs (77 to 78 atoms): 201 to 5,886 s each on 16 vCPUs (AMD EPYC, Intel Xeon 6975P-C).", "a search for resting places and paths, by the learned potential PET-MAD-S 1.6 (78 atoms): 1,849 s on 8 vCPUs (AMD EPYC).", "r²SCAN+rVV10 climbing elastic band in our DFT code, with a search for lower electronic states at its top, 5 runs (78 atoms): 1,928 to 4,119 s each on 16 vCPUs (AMD EPYC, Intel Xeon).", "single points in our DFT code, with searches for lower electronic states, by r²SCAN+rVV10, rev-vdW-DF2, RPBE, 5 runs (1 to 78 atoms): 459 to 2,572 s each on 16 vCPUs (AMD EPYC, Intel Xeon, Intel Xeon 6975P-C).", "HSE06+rVV10 single point in our DFT code, started from r²SCAN+rVV10's, with searches for lower electronic states, 2 runs (77 to 78 atoms): 120 to 182 s each on one H200.", "HSE06+rVV10 single point in our DFT code, started from r²SCAN+rVV10's, with searches for lower electronic states, 3 runs (1 to 78 atoms): 15 to 123 s each on one H100.", "single points in our DFT code, with searches for lower electronic states, by r²SCAN+rVV10 (77 atoms): 941 s on 16 vCPUs (Intel Xeon 6975P-C).", "r²SCAN+rVV10 single points of the free atom in our DFT code, from 2 starts of its spin, with searches for lower electronic states (1 atoms): 104 s on 8 vCPUs (AMD EPYC).", "rev-vdW-DF2 single points of the free atom in our DFT code, from 2 starts of its spin, with searches for lower electronic states (1 atoms): 72 s on 8 vCPUs (AMD EPYC).", "RPBE single points of the free atom in our DFT code, from 2 starts of its spin, with searches for lower electronic states (1 atoms): 42 s on 8 vCPUs (AMD EPYC).", "HSE06+rVV10 single points of the free atom in our DFT code, from 2 starts of its spin, with searches for lower electronic states (1 atoms): 213 s on 8 vCPUs (AMD EPYC).", "r²SCAN+rVV10 relaxation of the solid metal in our DFT code (2 atoms): 10 s on 8 vCPUs (AMD EPYC)."]}